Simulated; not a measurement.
{"formula": "Ba3Ni2Sb4", "space_group": "C2/m", "property": "electric field gradients and quadrupole couplings", "method": {"name": "r²SCAN+rVV10", "program": "our DFT code", "known_error": "In our tests on 74 crystals, 83 quadrupole couplings of various elements lay typically 10% from the measured ones, and within 25% four times in five, though small ones can be far off."}, "notes": ["The gradients are for atoms at rest. Vzz is the tensor's principal value of largest size. A coupling is the size of eQVzz/h, for the isotope's tabulated quadrupole moment Q (Stone, IAEA, INDC(NDS)-0833, 2021). A site's number counts its element's sites in the structure's order.", "Spin–orbit coupling is left out, which can move the gradients at and beside Sb. In our tests it moved some heavy elements' by next to nothing, and Bi's in Bi₂Se₃ by over half.", "The gradient at Ni is less sure than the known error says. In our repeats of gradients over 0.3 × 10²¹ V/m² that passed our other checks, our DFT code's and VASP's sizes differed by over a quarter at 17 of 48 sites of Ni and 12 of 44 of Ir, against 4% of all others."], "caution": "Some of these results are doubtful; see the notes after them.", "values": {"sites": {"Ba1": {"Vzz_1e21_V_per_m2": -8.47, "asymmetry": 0.34, "isotope": "137Ba", "quadrupole_coupling_size_MHz": 48.3, "highest_NQR_line_MHz": 24.6}, "Ba2": {"Vzz_1e21_V_per_m2": 6.02, "asymmetry": 0.22, "isotope": "137Ba", "quadrupole_coupling_size_MHz": 34.4, "highest_NQR_line_MHz": 17.3}, "Ni": {"Vzz_1e21_V_per_m2": 3.39, "asymmetry": 0.36, "isotope": "61Ni", "quadrupole_coupling_size_MHz": 13.3, "highest_NQR_line_MHz": 6.79}, "Sb1": {"Vzz_1e21_V_per_m2": 14.8, "asymmetry": 0.88, "Vzz_axis": "at 80° to its shortest bond (to Ni)", "isotope": "121Sb", "quadrupole_coupling_size_MHz": 195, "highest_NQR_line_MHz": 52.5}, "Sb2": {"Vzz_1e21_V_per_m2": 28.7, "asymmetry": 0.23, "Vzz_axis": "towards a neighbouring Sb", "isotope": "121Sb", "quadrupole_coupling_size_MHz": 377, "highest_NQR_line_MHz": 112}}}, "structure": {"cell": {"a": 17.739, "b": 4.534, "c": 7.761, "beta": 114.23}, "sites": [["Ba", "2a", 0, 0, 0], ["Ba", "4i", 0.1468, 0, 0.5945], ["Ni", "4i", 0.3355, 0, 0.0438], ["Sb", "4i", 0.207, 0, 0.1161], ["Sb", "4i", 0.48, 0, 0.3039]], "relaxed_in": "r²SCAN+rVV10", "starting_structure": "a calculated one from the Alexandria database"}, "ground_state": {"method": "r²SCAN+rVV10", "program": "our DFT code", "energy_above_hull_meV_per_atom": 114, "magnetic_order": "none"}, "notes_on_the_results": {"notes": ["By Löwdin's projections, Sb1's p orbital along the axis of Vzz holds 1.17 electrons, and the two across it 1.28 each on average; Sb2's p orbital along the axis of Vzz holds 1.00 electrons, and the two across it 1.32 each on average. These counts move charge from anions to cations, so they compare only between sites with like neighbours, and to about 0.03 electron. In our tests such counts followed large changes of a gradient, but not always those of about 10%.", "At Ba1, Ba2 and Ni, a coarser mesh of k-points may change the gradient by up to a quarter, or by 0.04 × 10²¹ V/m² where it is small.", "Where the asymmetry is near 1, Vzz's sign and axis say little."]}, "run_times": {"this_property": ["Our DFT code, r²SCAN+rVV10 single point with electric field gradients, 2 runs (9 atoms): 27 s (640 k-points) and 72 s (1,536 k-points) on 16 vCPUs (Intel Xeon).", "Our DFT code, r²SCAN+rVV10 single point (9 atoms, 405 k-points): 24 s on 16 vCPUs (AMD EPYC).", "Together these used 33 vCPU-minutes."]}}